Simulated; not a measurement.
{"formula": "La3IrGa", "space_group": "P-1", "property": "plasma frequency and Fermi velocity", "method": {"name": "r²SCAN", "program": "The DFT code and BoltzTraP2 26.3.1", "known_error": "In our tests on 28 metals, its plasma frequencies missed the measured ones by 13% in the median and were mostly too high, most of all in the magnets Fe and FeSn, at 1.7 and 2.6 times the measured."}, "notes": ["BoltzTraP2 interpolated the bands from 8247 irreducible k-points. The sums over the Fermi surface are at 300 K, without spin–orbit coupling. The plasma frequency is Drude's, unscreened. All electrons are taken to have one mean free path λ, which isn't calculated. Correlations that make electrons heavier are left out."], "structure": {"cell": {"a": 5.916, "b": 6.703, "c": 8.609, "alpha": 71.06, "beta": 79.71, "gamma": 64.93}, "sites": [["La", "2i", 0.0523, 0.1528, 0.1316], ["La", "2i", 0.3295, 0.213, 0.6516], ["La", "2i", 0.3804, 0.475, 0.2217], ["Ir", "2i", 0.4148, 0.851, 0.9617], ["Ga", "2i", 0.1335, 0.774, 0.5115]], "relaxed_in": "r²SCAN", "starting_structure": "a calculated one from the Alexandria database"}, "values": {"plasma_frequency_eV": 2.21, "rms_fermi_velocity_1e5_m_per_s": 2.71, "resistivity_times_mean_free_path_1e-16_ohm_m2": 29.5, "lowest_plasma_frequency_eV": 1.8, "highest_plasma_frequency_eV": 2.51, "resistivity_times_mean_free_path_along_best_axis_1e-16_ohm_m2": 23.3, "resistivity_times_mean_free_path_along_worst_axis_1e-16_ohm_m2": 41.3}, "ground_state": {"method": "r²SCAN", "program": "dft", "energy_above_hull_meV_per_atom": 59, "magnetic_order": "none"}, "notes_on_the_results": {"notes": ["The plasma frequency is 2.51 eV at 14° from a, 2.25 at 8° from [01−1] and 1.80 at 17° from [1−1−1], with a root mean square of 2.21. On their own k-mesh, these sums have 0.74 states per eV and atom at the Fermi level.", "The resistivity times λ is 23.3 × 10⁻¹⁶ Ω m² at 8° from a, 28.8 at 4° from [01−1] and 41.3 at 19° from [1−1−1], with a harmonic mean of 29.5."]}, "run_times": {"this_property": ["r²SCAN single point with band energies, 14 runs (10 atoms, 160 k-points): from 26 s (bands at 141 k-points) to 2.1 min (bands at 1,649 k-points) on 16 vCPUs (AMD EPYC), summing to 14 min.", "BoltzTraP2, band interpolation and Boltzmann transport, 4 runs (10 atoms): from 4 s (6 bands, 141 irreducible k-points) to 40 s (7 bands, 2,862 irreducible k-points) on 4 vCPUs (AMD EPYC), summing to 56 s.", "BoltzTraP2, band interpolation and Boltzmann transport (10 atoms, 7 bands, 8,247 irreducible k-points): 2.8 min on 32 vCPUs (AMD EPYC).", "Together these used 5.4 vCPU-hours."]}}